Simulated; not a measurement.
{"formula": "Ho", "space_group": "R-3m", "property": "Bader charges", "method": {"name": "r²SCAN, with Bader's analysis of the density", "program": "our DFT code", "known_error": "In our tests on ten compounds of lanthanides with 4f in the core, our DFT code's charge on the lanthanide was 0.03 to 0.08 e higher than VASP's, and no other element's differed by more."}, "notes": ["Sites are numbered by element in the order of the structure's list, and are given only where an element's atoms differ by 0.05 e or more.", "A Bader charge is not an oxidation state: in a salt it's usually smaller, and in an alloy it also counts how the atoms share the space.", "Our own script averages the atoms' charges, and gives any maximum of the density on a bond between two like atoms of a non-metal or metalloid to those atoms.", "Electrons between the atoms, as in an electride, count as an atom's unless the density has a maximum there.", "The remaining notes are on the crystal's structure and ground state.", "Ho is calculated as trivalent, with its 4f electrons held in the core, so their moment and levels are left out. Its PAW file is pslibrary's, regenerated with an added f projector that was set by agreement with VASP.", "r²SCAN can give a metal moments that are too large, or that the real one lacks, and can choose the wrong order."], "structure": {"cell": {"a": 3.566, "c": 25.643}, "sites": [["Ho", "3a", 0, 0, 0], ["Ho", "6c", 0, 0, 0.2223]], "relaxed_in": "r²SCAN", "starting_structure": "a calculated one from the Materials Project"}, "values": {"mean_charges_e": {"Ho": 0.0}, "charges_of_unlike_sites_e": {"Ho1": 0.14, "Ho2": -0.07}, "mean_basin_volumes_Å3": {"Ho": 31.3}}, "ground_state": {"method": "r²SCAN", "program": "our DFT code", "energy_above_hull_meV_per_atom": 0, "magnetic_order_without_4f_moments": "antiferromagnetic"}, "run_times": {"this_property": ["Our DFT code, r²SCAN single point with Bader charges (3 atoms, 2,700 k-points, spin-polarised): 2.8 min on 4 vCPUs (AMD EPYC)."]}}